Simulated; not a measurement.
{"step": "SiBr3CH3* → SiBr2CH3* + Br*", "face": "TiSi(210)", "about": "Part of a network of reactions for the thermal atomic layer deposition of TiSi on itself. The slab was cut from the crystal at rev-vdW-DF2's lattice (a = 6.520, b = 3.632, c = 4.994 Å), and is 8.2 Å thick, with its lowest 56% of atoms held and Si outermost. In rev-vdW-DF2 it had the lowest surface energy of 38 endings of 9 low-index faces that aren't polar, each in its smallest cell, at chemical potentials midway between those of the film's equilibria with its two neighbouring solids. In rev-vdW-DF2's tests of this slab with Cl, CO and an adatom, a finer k-mesh than the energies' moved an energy of adsorption by up to 0.005 eV (0.3%), a wider cell (where the site was the same) by 0.006 eV (0.4%), and more held layers by 0.03 eV (1.6%), where the percentages are of those energies' mean size.", "method": "Plane-wave PAW DFT in our DFT code. rev-vdW-DF2 made the structures and vibrations, from starts that learned potentials proposed, and r²SCAN+rVV10, optB88-vdW and RPBE are single points on those structures. optB88-vdW is close kin to rev-vdW-DF2, so their agreement shows little, and RPBE has no dispersion, so it binds large fragments too weakly. A star marks what is adsorbed. Each fragment is alone in its cell on a clean face, where a film that grows is crowded and rough. Energies are electronic, with no zero-point energy unless they say so. The slab is Ti32Si32, with its lowest 36 atoms held, in a cell of 0.97 nm² by 27.5 Å, with a dipole correction. Its k-mesh is 2×2 shifted for structures and 3×3 shifted for energies, which are extrapolated from a Gaussian smearing of 0.2 eV. Each energy had a search for lower electronic states. rev-vdW-DF2's also tested for a magnet, and the other methods have spin only where it found one. Wavenumbers are with the slab held still, so by the reduced mass the stretch of a bond to one of its atoms is too low, by up to about half where that atom is much the lighter. Reactants and products are each at their lowest found, and apart, from runs that aren't among those timed here. For a metal complex that any cycle doses, a whole silane, H2, O2, O3 and N2O, that is only among the forms in which it lands from the gas. Free molecules and solids were relaxed in rev-vdW-DF2 too, in cells and meshes of their own, and each method has one cutoff for them and the slab. Atoms count as bonded within 1.22 times the sum of their covalent radii plus 0.1 Å, and hollows of different stacking aren't told apart.", "search": "The learned potential PET-MAD began 18 scans and 40 guesses with the bonds half made, and refined the lowest, which it also tried at 24 other places. Another learned potential climbed from 32 copies of the lowest tops. DFT tried 3 of the lowest paths, and a lower one may exist. Moves between sites and conformers are taken to be faster than the step. One calculator jumped between all these structures, which is the likely cause of any warning on its trajectory's energy.", "known_errors": ["Against 15 barriers of small molecules on Ru, Rh, Ir and NiAl, derived from measurements (three are those of functionals that match molecular beams, one of them RPBE), the mean absolute error was 0.41 eV (46% of the mean size) in rev-vdW-DF2, 0.50 (55%) in r²SCAN+rVV10, 0.35 (39%) in optB88-vdW and 0.16 (18%) in RPBE. On average rev-vdW-DF2 put the 7 from the gas 0.56 eV (77%) too low, the 5 splittings on the surface 0.29 eV (31%) too low and the 3 recombinations 0.28 eV (22%) too high. In rev-vdW-DF2, 29 differences between them of over 0.2 eV (0.87 on average) were 58% off, and 86% had the right sign. So rev-vdW-DF2 missed our pass mark (0.2 eV and 25%, with differences under 50% off and 85% right in sign). RPBE met it. Trends between faces are barely tested. No measured case had a halogen, a precursor or a large ligand, or was on Mo or a silicide.", "A random 162 steps were searched again on PET-MAD alone, about three times as hard and from another seed. In rev-vdW-DF2 its top was over 0.1 eV lower (about 14% of a typical barrier) in 24, and that much higher in 11. Only 10 of the lower ones were converged saddles that lead to the products, and those were at most 0.5 eV lower.", "As a test of the program alone, VASP made r²SCAN+rVV10 single points on the same structures for 1099 steps of smaller fragments without spin. Its barriers differed from our DFT code's by a mean 0.004 eV (0.6% of their mean size), and by at most 0.03."], "outcome": "The top is a saddle that was converged on DFT's forces, with a negative curvature along its mode. DFT relaxations from its two sides gave the structures before and after it. Those could stop at 0.05 eV/Å, so either may be a shelf and no true minimum.", "top_above_the_reactants_eV": {"rev-vdW-DF2": 0.18, "r²SCAN+rVV10": 0.22, "optB88-vdW": 0.19, "RPBE": 0.23, "range": "0.05 eV, 24% of their mean size (0.04 eV without RPBE)"}, "top_above_the_free_molecule_eV": {"rev-vdW-DF2": -0.6, "r²SCAN+rVV10": -0.56, "optB88-vdW": -0.68, "RPBE": 0.5, "range": "1.18 eV, 202% of their mean size (0.12 eV without RPBE)", "signs": "differ, but only by RPBE's"}, "reaction_energy_eV": {"rev-vdW-DF2": -1.66, "r²SCAN+rVV10": -1.56, "optB88-vdW": -1.64, "RPBE": -1.27, "range": "0.39 eV, 25% of their mean size (0.10 eV without RPBE)", "signs": "agree"}, "rates": {"about": "By transition-state theory, at kT/h over the highest in free energy of the top and the two sides, with no tunnelling, diffusion or count of equivalent paths. Where two fragments meet, a constant is per site, and is to be multiplied by both coverages. The adsorbate's atoms vibrate harmonically on a rigid slab, with imaginary modes and those under 50 cm⁻¹ raised to that, which understates the entropy of what is loosely bound.", "°C": [200, 300, 400], "forward": {"rev-vdW-DF2_zero_point_change_to_the_top_eV": -0.01, "rev-vdW-DF2_prefactor_over_the_top_at_300_°C_per_s": "2.3e+12", "log10_rate_constant_per_s": {"rev-vdW-DF2": [10.6, 10.9, 11.1], "r²SCAN+rVV10": [10.1, 10.5, 10.8], "optB88-vdW": [10.4, 10.8, 11.0], "RPBE": [9.9, 10.4, 10.7], "range": [0.7, 0.5, 0.4], "range_without_RPBE": [0.5, 0.4, 0.3]}}, "backward": {"rev-vdW-DF2_zero_point_change_to_the_top_eV": 0.02, "rev-vdW-DF2_prefactor_over_the_top_at_300_°C_per_s": "2.1e+12", "log10_rate_constant_per_s": {"rev-vdW-DF2": [-7.4, -4.0, -1.6], "r²SCAN+rVV10": [-6.7, -3.4, -1.1], "optB88-vdW": [-7.3, -3.9, -1.5], "RPBE": [-3.8, -1.0, 1.0], "range": [3.6, 3.0, 2.6], "range_without_RPBE": [0.7, 0.6, 0.5]}}, "from_the_gas": {"about": "Of an ideal gas that is trapped at every collision, and then either leaves or takes this step, on 15 sites a nm².", "collisions_per_site_and_s_at_10_Pa": [4800.0, 4400.0, 4000.0], "log10_chance_per_collision": {"rev-vdW-DF2": [0.0, -0.1, -0.3], "r²SCAN+rVV10": [0.0, -0.2, -0.5], "optB88-vdW": [0.0, 0.0, -0.1], "RPBE": [-10.2, -9.1, -8.3], "range": [10.2, 9.1, 8.2], "range_without_RPBE": [0.0, 0.2, 0.4]}}}, "in_rev-vdW-DF2": {"apart": {"SiBr3CH3*": "Br to 1 Ti (×2)", "Br*": "Br to 1 Ti", "SiBr2CH3*": "Si to 1 Ti; Br to 1 Ti (×2)"}, "along_the_path": {"before": {"eV_against_the_top_on_the_structures_mesh": -0.01, "parting_Si5–Br8_Å": 2.3, "bonded": "Br to 1 Ti (×2)"}, "top": {"eV_against_the_top_on_the_structures_mesh": 0.0, "parting_Si5–Br8_Å": 2.32, "bonded": "Br to 1 Ti (×2)"}, "after": {"eV_against_the_top_on_the_structures_mesh": -1.09, "parting_Si5–Br8_Å": 3.72, "bonded": "Si to 1 Si and 1 Ti; Br to 1 Ti (×2)"}}, "at_the_top": {"bonds_to_the_slab_Å": {"Br6–Ti(s)": [2.85], "Br8–Ti(s)": [2.84]}, "own_bonds_Å": {"C1–H2": 1.1, "C1–H3": 1.1, "C1–H4": 1.1, "C1–Si5": 1.87, "Si5–Br6": 2.33, "Si5–Br7": 2.25, "Si5–Br8": 2.32}, "bader_charge_e": -0.15, "bader_charges_e": {"C1": -0.74, "H2": 0.05, "H3": 0.05, "H4": 0.05, "Si5": 2.34, "Br6": -0.62, "Br7": -0.64, "Br8": -0.62}, "work_function_eV": {"clean": 4.59, "with_it": 4.3}, "d_band_centre_of_the_bonded_atoms_when_clean_eV": 0.99, "largest_move_of_a_slab_atom_Å": 0.12, "wavenumbers_cm-1": "35i 18 25 33 48 59 84 103 119 132 165 184 257 366 375 697 779 787 1223 1378 1385 2938 3027 3029", "structure_Å": "C1 0.00 0.00 2.96; H2 -1.00 0.13 2.52; H3 0.02 0.43 3.98; H4 0.74 0.51 2.33; Si5 0.41 -1.82 3.09; Br6 2.62 -2.23 2.47; Br7 0.54 -2.39 5.26; Br8 -1.36 -3.18 2.46; Ti(s) 2.99 -1.70 -0.30; Ti(s) -1.89 -2.81 -0.31"}}, "notes": ["SiBr3CH3* is taken as it lands from the gas, with no full bond from its Si to the slab. A form with one may be much lower, and may be the one in which it lands on another face.", "In RPBE the reactant lies above the free molecule at this structure, so that method's rates here mean little."], "run_times": ["a search for a fragment's poses with the learned potential PET-MAD (72 atoms): 365 s on 16 vCPUs (Intel Xeon).", "a search for a step's saddles with the learned potential PET-MAD (72 atoms): 806 s on 16 vCPUs (AMD EPYC).", "rev-vdW-DF2 search for a saddle and its ends in our DFT code, with the learned potential PET-MAD choosing the steps, 2 runs (72 atoms): 421 to 1,127 s each on 16 vCPUs (AMD EPYC, Intel Xeon).", "rev-vdW-DF2 relaxation of a slab in our DFT code (64 atoms): 52 s on 16 vCPUs (Intel Xeon).", "rev-vdW-DF2 single point on a slab in our DFT code, with a search for lower electronic states, 3 runs (64 to 72 atoms): 33 to 615 s each on 16 vCPUs (AMD EPYC, Intel Xeon).", "r²SCAN+rVV10 single point on a slab in our DFT code, with a search for lower electronic states, 2 runs (64 to 72 atoms): 89 to 159 s each on 16 vCPUs (AMD EPYC).", "optB88-vdW single point on a slab in our DFT code, with a search for lower electronic states, 2 runs (64 to 72 atoms): 43 to 79 s each on 16 vCPUs (Intel Xeon).", "RPBE single point on a slab in our DFT code, with a search for lower electronic states, 2 runs (64 to 72 atoms): 33 to 45 s each on 16 vCPUs (AMD EPYC, Intel Xeon).", "searches for saddles and their ends with a learned potential, and not DFT (72 atoms): 28 s on one shared H100.", "rev-vdW-DF2 force constants of an adsorbate by finite differences in our DFT code, 2 runs (72 atoms): 304 to 774 s each on 16 vCPUs (Intel Xeon)."]}